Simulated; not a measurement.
{"formula": "Sr2Cu2HfSe5", "space_group": "C2/m", "property": "refractive index and optical absorption", "method": {"name": "r²SCAN by independent particles, moved to HSE06's gap, without excitons, local fields, phonons or spin–orbit coupling", "program": "dft", "known_error": "In our tests on 54 crystals with direct gaps over 1.2 eV, it missed the refractive index measured below the gap by 3% on average, while Abbe numbers were about a quarter too high, and absorption near the edge was often only half the measured."}, "notes": ["The onsets share the error of HSE06's gap. In our tests on nine compounds of Cu with an early transition metal, HSE06 was usually too wide, by 0.3 eV on average, and in two such oxides of Ag it was within 0.25.", "The remaining notes are on the crystal's structure and ground state.", "r²SCAN puts Cu's and Ag's filled d levels too high, so such a compound's gap is typically 0.6 to 1.1 eV too narrow, and can close."], "caution": "Some of these results are doubtful; see the notes after them.", "structure": {"cell": {"a": 13.548, "b": 4.031, "c": 9.557, "beta": 116.21}, "sites": [["Sr", "4i", 0.171, 0, 0.7035], ["Cu", "4i", 0.446, 0, 0.7132], ["Hf", "2a", 0, 0, 0], ["Se", "2d", 0, 0.5, 0.5], ["Se", "4i", 0.1551, 0, 0.2979], ["Se", "4i", 0.3821, 0, 0.0532]], "relaxed_in": "r²SCAN", "starting_structure": "a calculated one, made by putting other elements into a structure from the Materials Project or the Crystallography Open Database and relaxing it with the learned potential PET-OMat"}, "values": {"refractive_index_at_long_wavelengths": 2.82, "electronic_permittivity": 7.96, "refractive_index_at_589_nm": 3.08, "refractive_index_at_589_nm_by_polarisation": {"at 14° from a": 2.82, "along b": 3.06, "at 12° from c": 3.35}, "birefringence_at_long_wavelengths": 0.265, "birefringence_at_589_nm": 0.525, "abbe_number": null, "onset_of_direct_absorption_at_1_per_μm_eV": 1.06, "onset_above_band_gap_eV": 0.25, "onset_of_direct_absorption_at_10_per_μm_eV": 2.53, "direct_absorption_at_589_nm_per_μm": 2.7, "efficiency_of_an_ideal_solar_cell_0.5_μm_thick_by_direct_absorption_percent": 20.4}, "ground_state": {"method": "r²SCAN", "program": "dft", "energy_above_hull_meV_per_atom": 11, "magnetic_order": "none"}, "notes_on_the_results": {"notes": ["Every transition is moved up by 0.54 eV, which makes the least direct gap 1.05 eV, as in HSE06. The band gap in HSE06 is 0.81 eV, and without phonons nothing is absorbed between the two.", "The transition across r²SCAN's least direct gap, at Γ, is weak: its Kane energy 2|p|²/m is 0.08 eV, as a mean over polarisations. The first transition at that point whose mean Kane energy is 1 eV or more lies 2.03 eV higher.", "Some polarisation reaches 1 per μm at 1.05 eV, and at 1.41 eV all of them do, a spread of 0.35 eV. The first polarisation lies along b and the last nearly perpendicular to the bc plane, 90° apart.", "Up to 8 eV, the mean ε₂, smoothed, has 6 peaks, of which the lowest in energy and the most prominent are 1.3 at 1.2 eV, 8.3 at 2.7 eV, 5.6 at 4.0 eV and 8.2 at 5.5 eV.", "Light of 589 nm lies above the direct gap, so the index there is the real part of a complex one, which we haven't tested and which can change fast with the wavelength. The mean index rises by 1.0248 from 656 to 486 nm, for an Abbe number of 2.0, which doesn't count, since the crystal absorbs at or near those wavelengths.", "Sunlight (AM1.5G) offers 53.9 mA/cm² above the band gap of 0.81 eV, of which a film 500 nm thick on a mirror, with no reflection at its front, absorbs 42.7 by direct transitions. With only the radiative loss of a perfect absorber with that gap, a film's efficiency would be 20.4%. That is as uncertain as the absorption near the edge.", "The shift exceeds the gap that it corrects, so the strength of the absorption near the edge is uncertain.", "Spin–orbit coupling, which is left out, narrows the band gap by 0.08 eV, but hardly changes the least direct one."]}, "run_times": {"this_property": ["HSE06 single point with band energies (10 atoms, 81 k-points, bands at 6 k-points): 61 s on 16 vCPUs (AMD EPYC).", "HSE06 single point (10 atoms, 81 k-points): 2.4 min on 16 vCPUs (AMD EPYC).", "r²SCAN single point with independent-particle optics, 2 runs (10 atoms, 144 k-points): 34 s (1 k-point for the optics, 31 empty bands) and 15 min (59 empty bands) on 4 vCPUs (AMD EPYC).", "Together these used 1.9 vCPU-hours."]}}